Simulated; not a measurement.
{"title": "Diffusion of Pt through MoP, by P vacancies", "series": ["Guests in MoP, on the P site", "Pt in conducting borides, oxides and phosphides, on a non-metal's site"], "method": "Plane-wave PAW DFT in our DFT code, in a neutral periodic cell of the ideal crystal, of fixed size, at 0 K, with no zero-point energy or spin–orbit coupling. The learned potential PET-OMat-S 1.0 proposed starting structures, and gives none of the values. r²SCAN relaxed them with quicker settings: a 2×2×2 k-mesh, a smearing of 0.2 eV, coarser grids, larger cores for a host's late metals, and plane waves that fade out around 390 eV. r²SCAN's energies are single points at those structures, on a 5×5×5 mesh (interpolated from a coarser one) with that cutoff at 570 eV and a search for lower electronic and magnetic states, and are extrapolated from a smearing of 0.1 eV to none. PBEsol, RPBE and optB86b-vdW gave single points on the coarse mesh, with spin only where r²SCAN has moments and with those structures stretched to each one's own lattice, and take r²SCAN's correction for the mesh.", "search": "The potential found 16 forms and tried 97 paths between them. r²SCAN then made 15 relaxations, screened the saddles that could matter by single points, and made 6 climbing-image elastic bands, from bent starts. No saddle's vibrations were calculated. The search allows one vacancy, within 5.8 Å of the guest, and at most one host atom on a wrong site, so it leaves out clusters of vacancies. This is diffusion through the perfect lattice, while in a real film grain boundaries are often much faster.", "definitions": "The migration barrier is the highest saddle of the lowest path found on which the guest can travel without end, over the defect's lowest form. The pair has to travel as a whole, so the vacancy must also get round the guest, or leave it and come back. A binding energy is positive where the two attract. The activation energies are the highest saddle over the lone guest on its site, with and without the cost of making the vacancy, and hold at low temperature while few guests are paired. But where a vacancy costs less than the binding energy, most guests on these sites are paired in equilibrium, so the one with equilibrium vacancies counts from the pair, and equals the migration barrier. Clusters aren't allowed for. A guest that prefers another sort of site has to pay that difference too. A removed host atom goes to a reservoir at either of two limits. Each is where the host meets that pure element (body-centred cubic Mo; black P) or, if that comes first, where the other element's vacancies cost nothing. Each method has its own limits, which are named as in r²SCAN. These are outer bounds, which ignore antisites, the host's other compounds and any that the guest would form. A relaxation volume is by how much the defect would swell the crystal at a fixed shape (which the bulk modulus also assumes), and directions are on the conventional cell's three axes.", "known_errors": "Against measurements, the main method's activation energies with equilibrium vacancies, taken at a pure element's chemical potential or midway between the two and not at these records' narrower limits, were 51% off on average (2.25 eV, and at worst 101% too high, for Mo in MoSi₂) for 10 cases in TiC, ZrC, NbC, NiAl, MoSi₂, TiSi₂, CoSi₂ and TiN, and 9 were too high. That misses our mark for the values. The other functionals erred alike. The cell's size and the search's limits explain a part. The rest, which wasn't tested, is probably that real samples are off stoichiometry, and diffuse by clusters of defects or along boundaries. So diffusion in a real film may be many decades faster. The barrier wasn't checked apart from the other terms. In tests, a final mesh 1.6 times as dense moved 9 barriers by 0.01 eV on average (0.4% of their size, and 0.03 eV at most), and 21 vacancies' formation energies by 0.03 eV on average (1.4% of their size, and 0.13 eV at most). Cells of twice the size moved 14 barriers by 0.09 eV on average (3.0% of their size, and 0.39 eV at most), and 12 vacancies' formation energies by 0.07 eV on average (2.3% of their size, and 0.29 eV at most). VASP in our DFT code's place moved 7 barriers by 0.01 eV on average (0.3% of their size, and 0.02 eV at most), and 4 vacancies' formation energies by 0.01 eV on average (0.3% of their size, and 0.02 eV at most). The search can miss a lower path or form. Of 53 routes that a test searched again, twice as hard and with other potentials, 4 ended with a saddle or a resting form over 0.1 eV lower, and 2 with one that much higher, by up to 23% of the barrier. Binding energies are less sure in proportion. The denser mesh moved 7 of them by 0.03 eV on average (9% of their size, and 0.06 eV at most), and the larger cells moved 10 by 0.04 eV (10%, and 0.14 eV at most).", "host": {"name": "MoP", "structure": "WC type", "space_group": "P-6m2 (187)", "r²SCAN lattice constants, Å": [3.236, 3.236, 3.181], "r²SCAN bulk modulus, GPa": 233, "supercell": "128 sites, at least 12.73 Å from their images", "formation energy, eV per atom": {"r²SCAN": -0.71, "PBEsol": -0.76, "RPBE": -0.63, "optB86b-vdW": -0.69}, "r²SCAN mean Bader charges, e": {"Mo": 0.81, "P": -0.81}, "r²SCAN chemical potentials, in eV from the pure elements'": {"Mo-rich": {"Mo": 0.0, "P": -1.41}, "P-rich": {"Mo": -1.41, "P": 0.0}}}, "values": {"migration barrier, eV": {"r²SCAN": 1.74, "PBEsol": 1.71, "RPBE": 1.61, "optB86b-vdW": 1.71}, "vacancy's formation energy, eV": {"against pure P": {"r²SCAN": 3.21, "PBEsol": 3.21, "RPBE": 2.8, "optB86b-vdW": 3.13}, "Mo-rich": {"r²SCAN": 1.79, "PBEsol": 1.69, "RPBE": 1.54, "optB86b-vdW": 1.76}, "P-rich": {"r²SCAN": 3.21, "PBEsol": 3.21, "RPBE": 2.8, "optB86b-vdW": 3.13}}, "activation energy with equilibrium vacancies, eV": {"Mo-rich": {"r²SCAN": 3.35, "PBEsol": 3.26, "RPBE": 2.99, "optB86b-vdW": 3.32}, "P-rich": {"r²SCAN": 4.76, "PBEsol": 4.78, "RPBE": 4.25, "optB86b-vdW": 4.69}}, "binding energy of the lowest pair, eV": {"r²SCAN": 0.19, "PBEsol": 0.14, "RPBE": 0.16, "optB86b-vdW": 0.15}, "activation energy at a fixed concentration of vacancies, eV": {"r²SCAN": 1.55, "PBEsol": 1.57, "RPBE": 1.45, "optB86b-vdW": 1.56}, "r²SCAN binding energy of a pair 5.6 Å apart, partly with the quicker settings, eV": 0.08, "the path's highest hop that moves the guest": {"in which": "the guest moves 2.93 Å", "its top over the lowest pair, eV": {"r²SCAN": 1.39, "PBEsol": 1.44, "RPBE": 1.32, "optB86b-vdW": 1.43}}, "directions": "That barrier is for travel within the (0 0 1) plane or any equivalent. A vacancy that goes further than 5.8 Å from the guest wasn't tried, and might open more directions at that barrier.", "migration barrier in all three dimensions (an upper bound), eV": {"r²SCAN": 3.54, "PBEsol": 3.92, "RPBE": 3.41, "optB86b-vdW": 3.7}, "agreement": "r²SCAN, PBEsol, RPBE and optB86b-vdW put the migration barrier from 1.61 to 1.74 eV, a spread of 7% of r²SCAN's value."}, "rates": {"about": "Each is log₁₀ of a rate in s⁻¹, as ν exp(−E/kT) with that functional's energy. ν is 9.7 THz, the frequency in a sine-shaped well of the limiting hop's r²SCAN height, length and mass. That leaves out the entropy and the number of equivalent hops, which can add two or more decades, and an error of 0.1 eV is 0.75 decades at 400 °C.", "one pair's passages over the highest saddle": {"100 °C": {"r²SCAN": -10.5, "PBEsol": -10.2, "RPBE": -8.8, "optB86b-vdW": -10.1}, "400 °C": {"r²SCAN": -0.1, "PBEsol": 0.2, "RPBE": 0.9, "optB86b-vdW": 0.2}, "800 °C": {"r²SCAN": 4.8, "PBEsol": 4.9, "RPBE": 5.4, "optB86b-vdW": 5.0}}}, "the lowest form, in r²SCAN": {"form": "The guest is on a site of P, 0.15 Å from its centre. Empty site: P (3.1 Å from the guest).", "guest's nearest atoms' distances, Å": {"Mo": [2.54, 2.54, 2.58, 2.58, 2.63, 2.63], "P": [3.09, 3.09, 3.12, 3.15, 3.3]}, "guest's Bader charge, e": -0.94, "guest's Bader volume, Å³": 19.3, "guest's moment, μB": 0.0, "relaxation volume, Å³": 1.3, "atoms around the guest (x y z from it, Å)": "Mo 1.61 1.02 -1.69; Mo 1.60 1.02 1.69; Mo -0.13 -1.99 -1.65; Mo -0.13 -1.99 1.65; Mo -1.84 0.96 -1.62; Mo -1.83 0.96 1.62; P -0.12 0.00 -3.08; P -0.12 0.00 3.09; P 1.50 2.74 0.00; P 1.50 -2.78 0.00; P -1.76 2.79 0.00; P -1.76 -2.81 0.00; P -3.39 -0.01 0.00"}, "the highest saddle, in r²SCAN": {"on a hop in which": "an atom of P moves 1.69 Å", "that atom's nearest atoms' distances, Å": {"Mo": [2.27, 2.28, 2.38, 2.38], "P": [2.48]}, "guest's nearest atoms' distances, Å": {"Mo": [2.54, 2.54, 2.6, 2.6, 2.61, 2.61], "P": [3.14, 3.14, 3.21, 3.21, 3.23]}, "guest's Bader charge, e": -0.94, "guest's Bader volume, Å³": 19.4, "guest's moment, μB": 0.0, "relaxation volume, Å³": 4.0, "atoms around the guest (x y z from it, Å)": "Mo 1.62 0.89 1.75; Mo 1.62 0.90 -1.75; Mo -0.07 -2.01 1.65; Mo -0.07 -2.01 -1.65; Mo -1.80 0.94 1.64; Mo -1.80 0.94 -1.64; P -0.13 -0.06 3.13; P -0.13 -0.06 -3.14; P 1.56 -2.80 0.00; P -1.65 2.76 0.00; P 2.47 2.08 0.00; P -1.70 -2.85 0.00; P -3.34 -0.05 0.00"}, "path": {"about": "Energies here are r²SCAN's with the quicker settings, over form A, which is the lowest with the final ones. These hops can be repeated without end, and each round advances the guest by 2.8 Å along [1 -1 0] on average.", "forms": {"A": {"energy, eV": 0.0, "form": "The guest is on a site of P, 0.15 Å from its centre. Empty site: P (3.1 Å from the guest)."}, "B": {"energy, eV": 1.48, "form": "The guest is on a site of P, 0.12 Å from its centre. Empty or shared sites: P (3.1 Å from the guest), P (3.1 Å from the guest). An atom of P (3.3 Å from the guest) lies off the sites, 2.29 Å from an atom of Mo."}, "C": {"energy, eV": 1.13, "form": "The guest is on a site of P, 0.2 Å from its centre. Empty or shared sites: P (3.4 Å from the guest), P (3.4 Å from the guest). An atom of P lies off the sites, 2.27 Å from the guest."}}, "hops": [{"from": "A", "to": "B", "in which": "an atom of P moves 1.69 Å", "top, eV": 1.73}, {"from": "B", "to": "A", "in which": "an atom of P moves 1.69 Å", "top, eV": 1.73}, {"from": "A", "to": "C", "in which": "an atom of P moves 1.74 Å", "top, eV": 1.32}, {"from": "C", "to": "A", "in which": "an atom of P moves 1.74 Å", "top, eV": 1.32}, {"from": "A", "to": "A", "in which": "the guest moves 2.93 Å", "top, eV": 1.39}]}, "run_times": ["r²SCAN relaxation of the perfect supercell, in our DFT code (128 atoms): 72 s on 16 vCPUs (AMD EPYC).", "r²SCAN single points at the full cutoff, on the fine mesh with a search for lower electronic states, and on the coarse mesh, in our DFT code, 9 runs (127 to 128 atoms): 41 to 65 s each on one H100.", "single points in PBEsol, RPBE, optB86b-vdW, in our DFT code, 4 runs (127 to 128 atoms): 12 to 44 s each on one H100.", "relaxations of a reference crystal or molecule in each functional, in our DFT code, 8 runs (1 to 8 atoms): 12 to 364 s each on 8 vCPUs (AMD EPYC, AMD EPYC 9755, Intel Xeon, Intel Xeon Platinum 8488C).", "a search for forms and paths with the learned potential PET-OMat-S 1.0, which only proposes structures (127 atoms): 825 s on 8 vCPUs (AMD EPYC).", "a stretch of the search for the lowest path, which is many r²SCAN relaxations and elastic bands, in our DFT code (127 atoms): 211 s on one H100.", "a search for single sites' forms with the learned potential PET-OMat-S 1.0, which only proposes structures, 2 runs (127 to 128 atoms): 43 to 295 s each on 4 vCPUs (AMD EPYC, Intel Xeon).", "r²SCAN relaxations of one site, in our DFT code, 2 runs (127 to 128 atoms): 101 to 143 s each on 8 vCPUs (AMD EPYC, AMD EPYC 9755)."]}